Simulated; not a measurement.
{"formula": "Rb3Nd2AcS6", "space_group": "C2/m", "property": "effective masses", "method": {"name": "r²SCAN+rVV10 without spin–orbit coupling or phonons, as the bare bands' conductivity masses, averaged over each edge's carriers at 300 K", "program": "Our DFT code and BoltzTraP2 26.3.1", "known_error": "We have no test with 4f electrons in the core, and in our tests against HSE06 with spin–orbit coupling, r²SCAN's mean masses were 8% off for the electrons of 12 semiconductors and 13% off for the holes of nine, which were mostly too light."}, "notes": ["A carrier's mass is the harmonic mean over directions.", "The distance to the next band is the least at one k-point, among the states within 0.1 eV of the edge.", "Spin–orbit coupling on its heavy atoms can change the masses markedly.", "Real 4f levels, which are left out, can lie within the gap, and then take the place of a band edge.", "Coordinates of k are in the reciprocal axes of the conventional cell.", "The remaining notes are on the crystal's structure and ground state.", "Nd is calculated as trivalent, with its 4f electrons held in the core, so their moment and levels are left out. Its PAW file is pslibrary's, regenerated with an added f projector that was set by agreement with VASP.", "The gap in r²SCAN+rVV10 is usually too narrow, but the 4f levels that are left out, above all Pr's and Tb's, can really lie inside a wide gap, and make the real one narrower still."], "caution": "Some of these results are doubtful; see the notes after them.", "values": {"electron_mass_mₑ": 0.58, "electron_masses_by_direction_mₑ": {"along b": 0.53, "at 6° from the normal to the bc plane": 0.56, "at 6° from c": 0.7}, "electron_density_of_states_mass_mₑ": 1.2, "effective_density_of_conduction_states_at_300_K_per_cm3": 3.4e+19, "conduction_bottom_at": "zone-boundary point k = (0, 1, 0)", "distance_to_the_next_conduction_band_eV": 0.41, "hole_mass_mₑ": 1.3, "hole_masses_by_direction_mₑ": {"along b": 0.97, "along a": 0.97, "normal to the ab plane": 4.0}, "hole_density_of_states_mass_mₑ": 2.2, "effective_density_of_valence_states_at_300_K_per_cm3": 8.1e+19, "valence_top_at": "Γ", "distance_to_the_next_valence_band_eV": 0.0}, "structure": {"cell": {"a": 7.403, "b": 12.823, "c": 8.02, "beta": 107.94}, "sites": [["Rb", "2a", 0, 0, 0], ["Rb", "4g", 0, 0.3344, 0], ["Nd", "4h", 0, 0.1668, 0.5], ["Ac", "2d", 0, 0.5, 0.5], ["S", "4i", 0.2227, 0, 0.7021], ["S", "8j", 0.2399, 0.3276, 0.7022]], "relaxed_in": "r²SCAN+rVV10", "starting_structure": "a calculated one from the Alexandria database"}, "ground_state": {"method": "r²SCAN+rVV10", "program": "our DFT code", "energy_above_hull_meV_per_atom": 5, "magnetic_order_without_4f_moments": "none"}, "notes_on_the_results": {"notes": ["Two bands meet at the valence top, to within 5 meV.", "A check of the slopes at some points suggests that the interpolation makes the holes about 11% too heavy."]}, "run_times": {"this_property": ["Our DFT code, r²SCAN+rVV10 single point with band energies, 6 runs (12 atoms, 3×3×3 k-mesh): from 15 s (bands at 55 k-points) to 46 s (bands at 320 k-points) on 16 vCPUs (Intel Xeon), summing to 3.3 min.", "BoltzTraP2, band interpolation and Boltzmann transport (12 atoms, 9 bands, 684 irreducible k-points): 30 s on 4 vCPUs (AMD EPYC).", "Together these used 55 vCPU-minutes."]}}